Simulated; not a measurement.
{"formula": "Ti2VIr", "space_group": "Ama2", "property": "altermagnetism and spin splitting", "method": {"name": "r²SCAN", "program": "dft", "known_error": "Its classing of a given order agreed with a second analysis for all 137 antiferromagnets in our tests, so it is as sure as the calculated order and structure."}, "notes": ["The values leave out spin–orbit coupling.", "The remaining notes are on the crystal's structure and ground state.", "r²SCAN can give a metal moments that are too large, or that the real one lacks, and can choose the wrong order."], "values": {"is_altermagnet": false, "largest_spin_moment_within_a_sphere_μB": 0.71}, "structure": {"cell": {"a": 4.972, "b": 6.928, "c": 6.914}, "sites": [["Ti", "4a", 0, 0, 0], ["Ti", "4b", 0.25, 0.1242, 0.3754], ["V", "4b", 0.25, 0.3746, 0.124], ["Ir", "4b", 0.25, 0.2473, 0.7499]], "relaxed_in": "r²SCAN", "starting_structure": "a calculated one from the Open Quantum Materials Database"}, "ground_state": {"method": "r²SCAN", "program": "dft", "energy_above_hull_meV_per_atom": 77, "magnetic_order": "antiferromagnetic"}, "notes_on_the_results": {"notes": ["In the calculated order, spins are parallel out to 3.03 Å, and opposed in all of the V–V pairs at 4.59 Å and in all at 4.89 Å. The real crystal's pattern can be another.", "It isn't an altermagnet, since a translation takes one spin's atoms to the other's, which makes the two spins' bands the same at every k-point. None of the orders that were searched is one.", "The remaining notes are on the crystal's structure and ground state.", "The crystal lies 77 meV per atom above another structure of this formula, one from the Materials Project in space group Fm-3m."]}}